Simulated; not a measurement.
{"formula": "La2NbRh3As4", "space_group": "P-4m2", "property": "relaxed structure and formation energy", "method": {"name": "r²SCAN", "program": "dft", "known_error": "On compounds other than oxides and halides in our tests, it missed measured formation enthalpies by 0.06 eV per atom and volumes by 1.6% on average. Its competing phases and elements may have used any of our builds. Put on one zero, their energies agreed within 0.13 meV per atom in nine of ten, but about one magnetic run in fifty ended in another state."}, "notes": ["A learned potential took the relaxation's first steps, and DFT finished it. No distortion of lower symmetry was looked for, except any that an order of spins or orbitals brings, so the crystal may be unstable against one.", "The hull is built from a list of measured and predicted phases of these elements, in the same method. Most of those were relaxed by a learned potential and then loosely by DFT, which in a few left the potential's cell as it was.", "In our tests the cohesive energies of 22 transition metals missed by 0.4 eV per atom on average, and a compound carries its elements' errors in proportion.", "The states at the Fermi level are averaged over about 0.1 eV.", "A label such as Rh1 counts that element's sites, in the structure's order.", "Our list of phases has no other structure of this formula, so none was compared.", "r²SCAN can give a metal moments that are too large, or that the real one lacks, and can choose the wrong order."], "caution": "Some of these results are doubtful; see the notes after them.", "structure": {"cell": {"a": 4.362, "c": 10.164}, "sites": [["La", "2g", 0, 0.5, 0.2688], ["Nb", "1a", 0, 0, 0], ["Rh", "1b", 0.5, 0.5, 0], ["Rh", "2g", 0, 0.5, 0.6121], ["As", "1c", 0.5, 0.5, 0.5], ["As", "1d", 0, 0, 0.5], ["As", "2g", 0, 0.5, 0.8614]], "relaxed_in": "r²SCAN", "before_relaxation": {"source": "a calculated one from the Alexandria database", "space_group": "P-4m2", "cell": {"a": 4.361, "c": 10.303}, "sites": [["La", "2g", 0, 0.5, 0.2675], ["Nb", "1a", 0, 0, 0], ["Rh", "1b", 0.5, 0.5, 0], ["Rh", "2g", 0, 0.5, 0.6166], ["As", "1c", 0.5, 0.5, 0.5], ["As", "1d", 0, 0, 0.5], ["As", "2g", 0, 0.5, 0.8607]]}}, "values": {"formation_energy_eV_per_atom": -1.018, "energy_above_hull_meV_per_atom": 89, "cohesive_energy_eV_per_atom": 5.23, "band_gap_eV": 0.0, "states_at_fermi_level_per_eV_per_atom": 0.31, "unenhanced_sommerfeld_coefficient_mJ_per_K2_per_mol_of_atoms": 0.74, "density_g_per_cm3": 8.41, "volume_Å3_per_atom": 19.34, "magnetic_order": "ferromagnetic", "kind_of_order_is_decided_in_this_method": false, "net_moment_μB_per_formula_unit": 0.87, "dimensions_of_bonding": 3, "is_polar": false, "nearest_neighbours_Å": {"Rh–As": 2.46, "Nb–As": 2.6, "La–As": 3.21}, "neighbours": {"La": "8 As (4 at 3.21 and 4 at 3.36 Å), 7 Rh (4 at 3.31, 1 at 3.49 and 2 at 3.50 Å) and 2 Nb at 3.50 Å [1 more As at 4.14 Å]", "Nb": "4 As at 2.60 Å, 4 Rh at 3.08 Å and 4 La at 3.50 Å [NbAs₄ tetrahedron, angles 107 to 114°]", "Rh1": "4 As at 2.60 Å, 4 Nb at 3.08 Å and 4 La at 3.50 Å [RhAs₄ tetrahedron, angles 107 to 114°]", "Rh2": "5 As (4 at 2.46 and 1 at 2.53 Å) and 5 La (4 at 3.31 and 1 at 3.49 Å) [distorted RhAs₅ square pyramid]", "As1 and As2": "4 Rh at 2.46 Å and 4 La at 3.21 Å", "As3": "3 Rh (1 at 2.53 and 2 at 2.60 Å), 2 Nb at 2.60 Å and 4 La at 3.36 Å"}, "shortest_distances_of_other_pairs_Å": {"Rh–Rh": 3.83}, "lowest_mixture_of_other_formulas": [{"formula": "LaRh2As2", "space_group": "P4/nmm", "share_of_atoms": 0.6, "formation_energy_eV_per_atom": -1.066, "structure_is_from": "the Materials Project"}, {"formula": "LaAs", "space_group": "Fm-3m", "share_of_atoms": 0.16, "formation_energy_eV_per_atom": -1.838, "structure_is_from": "the Materials Project"}, {"formula": "NbAs", "space_group": "I4_1md", "share_of_atoms": 0.16, "formation_energy_eV_per_atom": -0.792, "structure_is_from": "the Materials Project"}, {"formula": "NbRh3", "space_group": "P6_3/mmc", "share_of_atoms": 0.08, "formation_energy_eV_per_atom": -0.582, "structure_is_from": "the Materials Project"}], "energy_above_that_mixture_meV_per_atom": 89}, "notes_on_the_results": {"notes": ["Another state ties with parallel spins, which are shown by convention.", "Through its 8 As, La shares faces with 4 La and 5 Rh, edges with 4 La, 2 Nb and 2 Rh, and corners with 4 La, 4 Nb and 8 Rh. Through its 4 As, Nb shares edges with 4 La and 4 Rh, and corners with 8 La, 4 Nb (Nb–As–Nb 114°) and 4 Rh. Through its 4 As, Rh1 shares edges with 4 La and 4 Nb, and corners with 8 La and 8 Rh (Rh–As–Rh 114 to 123°). Through its 5 As, Rh2 shares faces with 5 La, edges with 4 Rh, and corners with 4 La, 2 Nb and 6 Rh (Rh–As–Rh 123 to 125°).", "The formation energy is relative to double hcp La, bcc Nb, fcc Rh and black As (not its usual form).", "The magnetic order is undecided, since the lowest states are too close to rank with confidence."]}, "run_times": {"relaxation_and_ground_state": ["The learned potential PET-MAD, first guess at the structure, which DFT may not use (10 atoms): 7 s on 4 vCPUs (AMD EPYC).", "r²SCAN single point, 3 runs (10 atoms): from 11 s (64 k-points, spin-polarised) to 30 s (256 k-points, spin-polarised, light settings) on 4 vCPUs (AMD EPYC), summing to 59 s.", "r²SCAN single point, 5 runs (spin-polarised): from 18 s (10 atoms, 512 k-points) to 89 s (20 atoms, 256 k-points) on 16 vCPUs (AMD EPYC), summing to 4.2 min.", "r²SCAN relaxation (10 atoms, 196 k-points, spin-polarised, 5 steps): 19 s on 16 vCPUs (AMD EPYC).", "r²SCAN single point, 4 runs (20 atoms, 128 k-points, spin-polarised, light settings): 73 s to 1.9 min each on 16 vCPUs (AMD EPYC), summing to 6.1 min.", "r²SCAN single point with band energies (10 atoms, 512 k-points, bands at 126 k-points, spin-polarised): 24 s on 16 vCPUs (AMD EPYC).", "Together these used 3.0 vCPU-hours."]}}